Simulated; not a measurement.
{"formula": "BaSr2F8", "space_group": "Immm", "property": "a calculation that gave no result", "of": {"calculation": "a sum over the Fermi surface"}, "method": {"name": "a sum over the Fermi surface, for the crystal as relaxed in r²SCAN", "program": "dft"}, "notes": ["The remaining notes are on the crystal's structure and ground state.", "r²SCAN can give a metal moments that are too large, or that the real one lacks, and can choose the wrong order."], "caution": "The crystal's structure or ground state is in some doubt; see the notes after the results.", "structure": {"cell": {"a": 4.137, "b": 6.097, "c": 12.874}, "sites": [["Ba", "2a", 0, 0, 0], ["Sr", "4i", 0, 0, 0.3098], ["F", "4h", 0, 0.1608, 0.5], ["F", "4j", 0.5, 0, 0.141], ["F", "8l", 0, 0.271, 0.165]], "relaxed_in": "r²SCAN", "starting_structure": "a calculated one from the Alexandria database"}, "ground_state": {"method": "r²SCAN", "program": "dft", "energy_above_hull_meV_per_atom": 65, "magnetic_order": "ferromagnetic"}, "notes_on_the_results": {"notes": ["The sums over the Fermi surface didn't settle. Its pockets are too small for the densest k-meshes that were used.", "The remaining notes are on the crystal's structure and ground state.", "A distortion to a lower symmetry strains the crystal by up to 2.2% and shifts atoms by up to 0.06 Å, which is averaged out in the structure that is given.", "The ground state's Fermi level lies about 0.1 eV below a gap of about 0.8 eV, with 1 hole between them for every 11 atoms. The crystal's carriers and moments are those of holes in its anions' p bands. A functional without exact exchange spreads such holes too far, and so can a hybrid on the same symmetric structure. A real crystal would probably trap them, on single anions or in bonds between two, and not be a magnetic metal."]}, "run_times": {"this_calculation": ["r²SCAN single point with band energies, 32 runs (11 atoms, 588 k-points, spin-polarised): from 27 s (bands at 689 k-points) to 50 s (bands at 782 k-points) on 16 vCPUs (AMD EPYC), summing to 21 min.", "BoltzTraP2, band interpolation and Boltzmann transport, 3 runs (11 atoms, 4 bands): from 3 s (270 irreducible k-points) to 15 s (1,944 irreducible k-points) on 4 vCPUs (AMD EPYC), summing to 22 s.", "BoltzTraP2, band interpolation and Boltzmann transport, 2 runs (11 atoms, 4 bands): 2.5 min (5,474 irreducible k-points) and 10 min (15,526 irreducible k-points) on 32 vCPUs.", "Together these used 12 vCPU-hours."]}}